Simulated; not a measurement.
{"series": "BBr2* → BBr* + Br*, on the clean faces of conductors", "what_changes": "the face", "about": "These values are gathered from the members' own records, and the series may have further members that aren't given here. A pair of members is compared in the methods that have both. The methods disagree on it if two put it in opposite orders, each by more than any stated margin, and it's otherwise too close to tell if one is within that margin. Signs are counted likewise. A percentage is null where the mean size is within the margin. Agreement between methods doesn't show that they're right.", "quantities": [{"quantity": "the barrier, as the rise from the reactants to the highest of them, the top and the products, in eV", "methods_and_checks": ["Plane-wave PAW DFT. rev-vdW-DF2 made the structures and vibrations, from starts that learned potentials proposed, and r²SCAN+rVV10, optB88-vdW and RPBE are single points on those structures. optB88-vdW is close kin to rev-vdW-DF2, so their agreement shows little, and RPBE has no dispersion, so it binds large fragments too weakly. A star marks what is adsorbed. Each fragment is alone in its cell on a clean face, where a film that grows is crowded and rough. Energies are electronic, with no zero-point energy unless they say so. Against 15 barriers of small molecules on Ru, Rh, Ir and NiAl, derived from measurements (three are those of functionals that match molecular beams, one of them RPBE), the mean absolute error was 0.41 eV (46% of the mean size) in rev-vdW-DF2, 0.50 (55%) in r²SCAN+rVV10, 0.35 (39%) in optB88-vdW and 0.16 (18%) in RPBE. On average rev-vdW-DF2 put the 7 from the gas 0.56 eV (77%) too low, the 5 splittings on the surface 0.29 eV (31%) too low and the 3 recombinations 0.28 eV (22%) too high. In rev-vdW-DF2, 29 differences between them of over 0.2 eV (0.87 on average) were 58% off, and 86% had the right sign. So rev-vdW-DF2 missed our pass mark (0.2 eV and 25%, with differences under 50% off and 85% right in sign). RPBE met it. Trends between faces are barely tested. No measured case had a halogen, a precursor or a large ligand, or was on Mo or a silicide."], "members": [{"member": "Mo(111)", "note": "In DFT a rough band between a minimum of the reactants and one of the products showed no saddle above both, so the top is the highest minimum on it. Further bonds part past its top.", "rev-vdW-DF2": 0.0, "r²SCAN+rVV10": 0.0, "optB88-vdW": 0.0, "RPBE": 0.0}, {"member": "Mo(321)", "rev-vdW-DF2": 0.04, "r²SCAN+rVV10": 0.03, "optB88-vdW": 0.04, "RPBE": 0.03}, {"member": "W(110)", "rev-vdW-DF2": 0.0, "r²SCAN+rVV10": 0.0, "optB88-vdW": 0.0, "RPBE": 0.01}], "agreement": {"margin": 0.05, "all methods but RPBE": {"on_each_member's_sign": {"agree": 0, "disagree": 0, "too_close_to_tell": 3}, "on_each_pair's_order": {"agree": 0, "disagree": 0, "too_close_to_tell": 3}}, "all methods": {"on_each_member's_sign": {"agree": 0, "disagree": 0, "too_close_to_tell": 3}, "on_each_pair's_order": {"agree": 0, "disagree": 0, "too_close_to_tell": 3}}, "r²SCAN+rVV10 against rev-vdW-DF2": {"on_each_member's_sign": {"agree": 0, "disagree": 0, "too_close_to_tell": 3}, "on_each_pair's_order": {"agree": 0, "disagree": 0, "too_close_to_tell": 3}, "mean_difference": -0.00333, "mean_absolute_difference_as_percent_of_the_mean_size": null, "mean_absolute_difference_in_changes_between_members_as_percent_of_their_mean_size": null}, "optB88-vdW against rev-vdW-DF2": {"on_each_member's_sign": {"agree": 0, "disagree": 0, "too_close_to_tell": 3}, "on_each_pair's_order": {"agree": 0, "disagree": 0, "too_close_to_tell": 3}, "mean_difference": 0.0, "mean_absolute_difference_as_percent_of_the_mean_size": null, "mean_absolute_difference_in_changes_between_members_as_percent_of_their_mean_size": null}, "RPBE against rev-vdW-DF2": {"on_each_member's_sign": {"agree": 0, "disagree": 0, "too_close_to_tell": 3}, "on_each_pair's_order": {"agree": 0, "disagree": 0, "too_close_to_tell": 3}, "mean_difference": 0.0, "mean_absolute_difference_as_percent_of_the_mean_size": null, "mean_absolute_difference_in_changes_between_members_as_percent_of_their_mean_size": null}}}, {"quantity": "the reaction's energy, in eV", "methods_and_checks": ["Plane-wave PAW DFT. rev-vdW-DF2 made the structures and vibrations, from starts that learned potentials proposed, and r²SCAN+rVV10, optB88-vdW and RPBE are single points on those structures. optB88-vdW is close kin to rev-vdW-DF2, so their agreement shows little, and RPBE has no dispersion, so it binds large fragments too weakly. A star marks what is adsorbed. Each fragment is alone in its cell on a clean face, where a film that grows is crowded and rough. Energies are electronic, with no zero-point energy unless they say so. Against 9 binding energies of H, O and small molecules on Ru, Rh and Ir, derived from measurements, the mean absolute error was 0.33 eV (29% of the mean size) in rev-vdW-DF2, 0.49 (43%) in r²SCAN+rVV10, 0.33 (29%) in optB88-vdW and 0.29 (25%) in RPBE. In rev-vdW-DF2, all of them were too strong. RPBE's error is mostly that of NH₃ and two alkanes, which it binds too weakly or not at all. In rev-vdW-DF2, 7 differences between them of over 0.2 eV (0.61 on average) were 25% off, and 100% had the right sign. So rev-vdW-DF2 missed our pass mark (0.2 eV and 25%, with differences under 50% off and 85% right in sign). Trends between faces are barely tested. No measured case had a halogen, a precursor or a large ligand, or was on Mo or a compound."], "members": [{"member": "Mo(321)", "rev-vdW-DF2": -1.94, "r²SCAN+rVV10": -2.11, "optB88-vdW": -1.94, "RPBE": -1.98}, {"member": "W(110)", "rev-vdW-DF2": -1.15, "r²SCAN+rVV10": -1.28, "optB88-vdW": -1.17, "RPBE": -1.29}], "agreement": {"margin": 0.05, "all methods but RPBE": {"on_each_member's_sign": {"agree": 2, "disagree": 0}, "on_each_pair's_order": {"agree": 1, "disagree": 0}}, "all methods": {"on_each_member's_sign": {"agree": 2, "disagree": 0}, "on_each_pair's_order": {"agree": 1, "disagree": 0}}, "r²SCAN+rVV10 against rev-vdW-DF2": {"on_each_member's_sign": {"agree": 2, "disagree": 0}, "on_each_pair's_order": {"agree": 1, "disagree": 0}, "mean_difference": -0.15, "mean_absolute_difference_as_percent_of_the_mean_size": 9.7, "mean_absolute_difference_in_changes_between_members_as_percent_of_their_mean_size": 5.1}, "optB88-vdW against rev-vdW-DF2": {"on_each_member's_sign": {"agree": 2, "disagree": 0}, "on_each_pair's_order": {"agree": 1, "disagree": 0}, "mean_difference": -0.01, "mean_absolute_difference_as_percent_of_the_mean_size": 0.6, "mean_absolute_difference_in_changes_between_members_as_percent_of_their_mean_size": 2.5}, "RPBE against rev-vdW-DF2": {"on_each_member's_sign": {"agree": 2, "disagree": 0}, "on_each_pair's_order": {"agree": 1, "disagree": 0}, "mean_difference": -0.09, "mean_absolute_difference_as_percent_of_the_mean_size": 5.8, "mean_absolute_difference_in_changes_between_members_as_percent_of_their_mean_size": 12.7}}}]}